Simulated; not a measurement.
{"formula": "Mo2Ni6Cu", "space_group": "P4_2/mnm", "property": "Bader charges", "method": {"name": "r²SCAN, with Bader's analysis of the density", "program": "our DFT code", "known_error": "In our tests on over 100 crystals, our DFT code's and VASP's mean charges of an element differed by 0.01 e in the median, and by about 0.3 e at most, in perchlorates, where our DFT code's match a calculation with all the electrons."}, "notes": ["Sites are numbered by element in the order of the structure's list, and are given only where an element's atoms differ by 0.05 e or more.", "A Bader charge is not an oxidation state: in a salt it's usually smaller, and in an alloy it also counts how the atoms share the space.", "Our own script averages the atoms' charges, and gives any maximum of the density on a bond between two like atoms of a non-metal or metalloid to those atoms.", "Electrons between the atoms, as in an electride, count as an atom's unless the density has a maximum there."], "values": {"mean_charges_e": {"Mo": 0.75, "Ni": -0.23, "Cu": -0.12}, "charges_of_unlike_sites_e": {"Ni1": -0.29, "Ni2": -0.2}, "mean_basin_volumes_Å3": {"Mo": 13.0, "Ni": 11.2, "Cu": 10.9}}, "structure": {"cell": {"a": 7.643, "c": 3.567}, "sites": [["Mo", "4f", 0.3229, 0.3229, 0], ["Ni", "4g", 0.3384, 0.6616, 0], ["Ni", "8i", 0.0037, 0.6686, 0], ["Cu", "2a", 0, 0, 0]], "relaxed_in": "r²SCAN", "starting_structure": "a calculated one from the Alexandria database"}, "ground_state": {"method": "r²SCAN", "program": "our DFT code", "energy_above_hull_meV_per_atom": 49, "magnetic_order": "none"}, "run_times": {"this_property": ["Our DFT code, r²SCAN single point with Bader charges (18 atoms, 448 k-points): 1.9 min on 4 vCPUs (Intel Xeon)."]}}